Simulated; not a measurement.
{"formula": "Ni2Pd5Au2", "space_group": "P-1", "property": "magnetic ground state among collinear orders", "method": {"name": "r²SCAN", "program": "dft", "known_error": "On metals of V to Ni other than oxides and halides in our tests, it told rightly whether a magnet has a net moment or is an antiferromagnet in 82 of 96, made strong magnets' net moments 14% too large on average, and gave moments to 13 of 22 that have no magnetic order. Its competing phases and elements may have used any of our builds. Put on one zero, their energies agreed within 0.13 meV per atom in nine of ten, but about one magnetic run in fifty ended in another state."}, "notes": ["The moments are spins alone, and a site's is that within a sphere whose radius is about 0.4 of its atom's shortest bond.", "A label such as Pd1 counts that element's sites, in the structure's order.", "The values with spin–orbit coupling rest on a further run, with no atom moved and the spins started along c. All the others leave it out.", "Moments that are too large can reverse the polarisation's sign, as they do in iron.", "In our tests r²SCAN made most magnetic metals' net moments too large, a few by over half. A weak moment can be several times too large, and even a large one may not be real."], "caution": "Some of these results are doubtful; see the notes after them.", "structure": {"cell": {"a": 4.799, "b": 4.793, "c": 6.03, "alpha": 84.41, "beta": 76.86, "gamma": 80.33}, "sites": [["Ni", "2i", 0.1205, 0.2041, 0.5599], ["Pd", "1a", 0, 0, 0], ["Pd", "2i", 0.3071, 0.6642, 0.6529], ["Pd", "2i", 0.4531, 0.899, 0.2326], ["Au", "2i", 0.2254, 0.4501, 0.1267]], "relaxed_in": "r²SCAN", "starting_structure": "a calculated one from the Alexandria database"}, "values": {"magnetic_order": "ferromagnetic", "kind_of_order_is_decided_in_this_method": true, "net_moment_μB_per_formula_unit": 3.05, "magnetisation_T": 0.27, "site_moments_μB": {"Ni": 1.14, "Pd1": 0.14, "Pd2": 0.21, "Pd3": 0.18}, "spin_polarisation_at_fermi_level_percent": -53, "with_spin_orbit": {"sizes_of_spin_moments_μB": {"Ni": 1.12, "Pd": 0.18}, "net_spin_moment_μB_per_formula_unit": 2.99}, "without_it_on_the_same_k_points": {"sizes_of_spin_moments_μB": {"Ni": 1.13, "Pd": 0.18}, "net_spin_moment_μB_per_formula_unit": 3.02}, "list_of_orders": [{"order": "parallel spins", "energy_meV_per_magnetic_atom": 0}, {"order": "spins opposed in none of the Ni–Ni pairs at 2.67 Å, none at 2.96 Å, none at 3.78 Å and half at 5.41 Å", "energy_meV_per_magnetic_atom": 9.4}, {"order": "spins opposed in none of the Ni–Ni pairs at 2.67 Å, none at 2.96 Å, none at 3.78 Å and all at 5.41 Å", "energy_meV_per_magnetic_atom": 16.9}, {"order": "spins opposed in all of the Ni–Ni pairs at 2.67 Å, all at 2.96 Å, none at 3.78 Å and none at 5.41 Å", "energy_meV_per_magnetic_atom": 34}]}, "ground_state": {"method": "r²SCAN", "program": "dft", "energy_above_hull_meV_per_atom": 51}, "notes_on_the_results": {"notes": ["By their coarse meshes of k-points, the list's energies can be several meV off.", "The polarisation is averaged over about 0.1 eV, and is negative since it favours the minority spin.", "This is the lowest state found from 18 collinear starts. The list's distances and energies, per Ni, are from rougher runs with fewer k-points, on the structure relaxed from parallel spins. With the two compared states relaxed and with the full k-points, the best other state of short period (spins opposed in none of the pairs at 2.67 Å, none at 2.96 Å, none at 3.78 Å and all at 5.41 Å) lies 16.7 meV per Ni higher. An order that turns over less often, as with two layers up and two down, or unevenly, as with one spin in four, lies closer to parallel spins, at +9.1 meV per Ni with the full k-points, but isn't counted as the best other state. The list leaves out further states, from +42 up."]}}